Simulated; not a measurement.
{"material": "amorphous TeO₂", "defect": "interstitial Na", "method": "These results are calculated by density functional theory, in the hybrid HSE06 unless a key names another functional. The film is modelled by 6 periodic cells, with no surface, which were chosen from 8 for a low energy and a wide gap. First the learned potential PET-MAD-S 1.6 quenched them from the melt at about 50 K/ps, with springs to keep hot anions from pairing. r²SCAN then aged each by keeping whichever of over 100 local disturbances lowered it, and r²SCAN+rVV10 relaxed it to zero stress. Plain r²SCAN then relaxed its atoms once more. Each site is a random hollow of a cell. The film only relaxes about the defect, and isn't melted or annealed with it, so an impurity that was there during growth may be bonded otherwise. The search can move the defect by a bond or more, and to another place at each charge. Our plane-wave PAW DFT code relaxed each charge at fixed volume and spin, first in r²SCAN (500 eV) from distorted starts and from the neighbouring charges' structures, and then in HSE06 (450 eV) from the best of those, at Γ. Spin–orbit coupling and zero-point motion are left out. Charged cells have Kumagai and Oba's correction, and vertical levels that of Gake et al., both in our own code, with the film's dielectric constants from perturbation theory in r²SCAN, at Γ in one to three of its cells.", "known_error": "In our tests, mostly on vacancies, H and main-group guests in oxides and nitrides, a site's thermodynamic level in HSE06 moved by 0.05 eV in VASP at the same structures (root mean square), by 0.2 in a cell four times as large, and by 0.2 with 60% more starts, which moved a mean of six sites by 0.1. Most hardly moved, and a few by 1 eV or more. Those starts moved HSE06's vertical levels by 0.4 eV, and formation energies in both HSE06 and r²SCAN by 0.2, apart from two sites in Si₃N₄. Where we compared them, HSE06's gaps of such cells lay from about 1.5 eV under measured ones (SiO₂ and AlN) to about 1 over (Nb₂O₅), so whether a level near an edge is in a real film's gap isn't settled.", "check_against_measurements": "In HSE06, eleven vertical levels in amorphous oxides were 0.9 eV from measured absorption, photoemission and detrapping energies (root mean square), which misses our bar of 0.6, though an absorption also has the attraction that these leave out. The error in a change was 1.2 eV, against 2.1 for predicting none. HSE06's thermodynamic levels in two silicate glasses failed against redox potentials in melts: under 80% of pairs were in order, and changes were worse than predicting none. A melt compensates each charge and these cells don't, and the errors follow the defect's charge, by about 1 eV for each unit.", "definitions": "A level is the Fermi level at which two relaxed charges are equal in energy, whatever barrier lies between them. A vertical level keeps the atoms of its first charge, and has no attraction between electron and hole. Each method's edges are its own highest filled and lowest empty levels of the same cell with nothing added. They can be tail states, and they and the film's own traps can lie on the miscoordinated atoms that a fast quench leaves. U is the level at which a charge gains an electron less that at which it loses one. It is given only at sites where every carrier is on or beside the defect, and the spin on the Na changes in both steps with no bond between anions made or broken, so its mean needn't be the difference of the mean levels. A carrier counts as spread if under about half of it lies in a sphere of 15 atoms' volume. So small a cell can't hold a shallow, hydrogen-like state. A state with no unpaired electron is spin-restricted. Each method has its own state of each charge, which is the lowest that it found, except that one with a spread carrier has to be 0.7 eV lower to count, and one with a carrier trapped elsewhere 0.5 eV. Charges that weren't tried can be lower, as the film itself can trap further carriers. A bond is any contact within 0.45 Å of the covalent radii's sum that no third atom bridges at over 80°. Formation energies have the Fermi level at the method's own valence edge, and exchange atoms with bcc Na. They leave out what the glass itself gained, where undoing the defect shows a gain. If the Na held all the change, its formal valence would be the charge. An atom's spin or share is that in its Voronoi cell.", "charges_tried": ["+1", "0"], "site": "1 of 6", "place_angstrom": [1.43, 1.95, 3.64], "the_host_cells_atoms_by_number_of_bonds_in_r2scan": {"O": {"1": 5, "2": 60, "3": 3}, "Te": {"3": 7, "4": 22, "5": 5}}, "structure_before_relaxing_made_from_the_r2scan_host": {"lattice_angstrom": [[11.894, 0.206, -0.217], [0.2, 11.79, -0.19], [-0.205, -0.193, 11.288]], "positions_angstrom": {"O1": [2.21, 4.46, 8.85], "O2": [6.53, 3.97, 1.9], "O3": [2.12, 2.69, 11.15], "O4": [11.1, 4.99, 8.81], "O5": [1.44, 1.17, 5.72], "O6": [6.13, 6.05, 4.78], "O7": [7.76, 10.68, 8.8], "O8": [3.47, 2.15, 4.01], "O9": [0.58, 11.64, 7.72], "O10": [4.04, 11.65, 2.13], "O11": [8.65, 6.11, 3.17], "O12": [6.96, 3.27, 10.67], "O13": [4.02, 6.39, 2.99], "O14": [11.91, 0.46, 3.12], "O15": [9.44, 11.64, 6.74], "O16": [11.29, 5.14, 3.7], "O17": [0.77, 2.65, 7.85], "O18": [10.37, 1.85, 8.34], "O19": [0.16, 1.11, 0.31], "O20": [1.53, 3.84, 5.08], "O21": [10.09, 8.66, 6.51], "O22": [5.46, 8.02, -0.39], "O23": [8.98, 9.39, 4.26], "O24": [7.73, 1.47, 8.66], "O25": [0.63, 7.56, 5.93], "O26": [10.71, 2.7, 3.74], "O27": [9.39, 2.39, 10.83], "O28": [6.33, 3.64, 8.11], "O29": [0.35, 8.3, 0.06], "O30": [11.64, 10.17, 4.73], "O31": [12.02, 7.44, 8.4], "O32": [8.0, 5.2, 6.69], "O33": [4.45, 2.4, 1.49], "O34": [3.13, 10.97, 8.52], "O35": [6.31, 9.31, 4.56], "O36": [0.74, 5.66, 11.02], "O37": [1.7, 5.24, 2.71], "O38": [11.4, 3.94, 1.26], "O39": [2.45, 9.65, 5.96], "O40": [6.12, 10.71, 0.48], "O41": [1.03, 10.29, 10.0], "O42": [5.08, 10.09, 6.92], "O43": [4.25, 8.02, 4.93], "O44": [8.81, 5.07, 0.49], "O45": [7.54, 7.85, 6.52], "O46": [4.6, 9.09, 2.47], "O47": [10.01, 6.34, 5.62], "O48": [10.79, 3.91, 6.27], "O49": [5.95, 3.59, 5.44], "O50": [4.11, 0.69, 6.38], "O51": [7.52, 6.53, 9.45], "O52": [8.77, 10.65, 0.3], "O53": [3.41, 1.8, 8.74], "O54": [6.19, 1.81, 3.61], "O55": [4.81, 6.1, 9.04], "O56": [1.64, 10.48, 1.33], "O57": [2.61, 7.63, 10.27], "O58": [3.59, 5.32, 0.14], "O59": [3.02, 0.16, 11.17], "O60": [1.59, 7.94, 3.24], "O61": [7.55, 11.6, 4.53], "O62": [8.55, 2.24, 5.02], "O63": [9.66, 8.86, 9.7], "O64": [9.25, 0.77, 2.26], "O65": [7.17, 1.32, 0.73], "O66": [2.77, 7.43, 7.61], "O67": [7.71, 7.5, 0.85], "O68": [11.44, 9.77, 2.12], "Te69": [6.1, 5.13, 6.54], "Te70": [9.26, 6.58, 1.53], "Te71": [10.16, 0.87, 3.9], "Te72": [7.91, 9.32, 10.11], "Te73": [1.35, 8.66, 7.29], "Te74": [10.76, 8.46, 4.71], "Te75": [4.12, 7.83, 9.1], "Te76": [2.84, 1.34, 1.45], "Te77": [12.37, 4.76, 7.45], "Te78": [7.64, 11.56, 1.57], "Te79": [4.21, 9.98, 5.25], "Te80": [1.49, 0.18, 9.62], "Te81": [2.44, 6.72, 0.54], "Te82": [5.63, 7.49, 3.6], "Te83": [6.3, 6.21, 10.78], "Te84": [2.8, 2.44, 5.76], "Te85": [0.64, 3.61, 3.24], "Te86": [5.13, 3.34, 3.06], "Te87": [1.01, 10.26, 3.34], "Te88": [6.88, 1.57, 5.43], "Te89": [11.19, 6.9, 9.94], "Te90": [11.53, 1.53, 6.77], "Te91": [3.37, 3.54, 10.01], "Te92": [9.76, 4.54, 4.77], "Te93": [4.47, 0.24, 8.17], "Te94": [7.79, 9.93, 5.64], "Te95": [7.96, 3.34, 9.02], "Te96": [9.04, 7.0, 7.18], "Te97": [11.92, 10.37, 0.14], "Te98": [2.41, 6.52, 4.06], "Te99": [9.42, 11.98, 8.54], "Te100": [8.15, 3.11, 1.05], "Te101": [4.36, 10.14, 0.96], "Te102": [11.28, 2.83, 10.88], "Na103": [1.43, 1.95, 3.64]}}, "gap_in_hse06_ev": 4.0, "gap_in_r2scan_ev": 3.18, "levels": [{"charges": "+1/0", "above_valence_edge_in_hse06_ev": 3.12, "below_conduction_edge_in_hse06_ev": 0.88, "above_valence_edge_in_r2scan_ev": 2.55, "notes_on_hse06": ["Here the spin changes on the atoms beside the Na, and hardly on the Na itself."]}], "vertical_levels": [{"from_charge": "0", "to_charge": "+1", "above_valence_edge_in_hse06_ev": 0.59, "below_conduction_edge_in_hse06_ev": 3.41}], "states_in_hse06": [{"charge": "+1", "unpaired_electrons": 0, "lowest_of_the_charges_tried_at_fermi_levels": "below 3.12 eV", "formation_energy_in_r2scan_ev": -3.45, "correction_included_in_hse06_ev": 0.14, "bonds_of_the_added_Na": "O at 2.14, O at 2.24, O at 2.31, O at 2.39, O at 2.45, Te at 2.83 Å", "other_minima": [{"uncorrected_energy_over_this_in_hse06_ev": 0.26, "unpaired_electrons": 0}], "unpaired_electrons_tried_in_either_method": [0], "starts": {"HSE06": 2, "r²SCAN": 10}, "largest_force_ev_per_angstrom": 0.017, "relaxed_positions_of_atoms_that_moved_over_0.15_angstrom": {"O9": [0.41, 11.68, 7.77], "O11": [8.75, 5.98, 3.15], "O15": [9.18, 11.77, 6.62], "O18": [10.22, 1.91, 8.21], "O26": [10.86, 2.68, 3.73], "O34": [3.06, 11.08, 8.4], "O39": [2.33, 9.55, 6.03], "O40": [6.21, 10.69, 0.62], "O42": [5.0, 9.85, 7.08], "O50": [4.3, 0.69, 6.43], "O51": [7.53, 6.72, 9.44], "O55": [4.81, 6.26, 9.02], "O61": [7.21, 11.58, 4.62], "O62": [8.65, 2.15, 4.75], "O64": [9.41, 0.76, 2.19], "Te71": [10.3, 0.86, 3.83], "Te73": [1.19, 8.61, 7.36], "Te75": [4.01, 7.93, 9.15], "Te76": [2.83, 1.41, 1.32], "Te78": [7.8, 11.55, 1.57], "Te79": [4.11, 9.77, 5.47], "Te88": [7.06, 1.62, 5.47], "Na103": [4.77, 0.17, 4.08]}}, {"charge": "0", "unpaired_electrons": 1, "carriers": "on or beside the defect", "lowest_of_the_charges_tried_at_fermi_levels": "above 3.12 eV", "formation_energy_in_r2scan_ev": -0.9, "bonds_of_the_added_Na": "O at 2.16, O at 2.32, O at 2.35, O at 2.44, O at 2.50, Te at 2.92 Å", "atoms_with_most_spin": [{"atom": "Te79", "spin": 0.49, "from_the_added_atom_angstrom": 2.9, "bonds": "O at 1.93, O at 2.04, O at 2.09, O at 2.36, Na at 2.92 Å"}, {"atom": "O42", "spin": 0.14, "from_the_added_atom_angstrom": 3.6, "bonds": "Te at 1.99, Te at 2.04 Å"}, {"atom": "O43", "spin": 0.1, "from_the_added_atom_angstrom": 4.1, "bonds": "Te at 1.95, Te at 2.09, Te at 2.25 Å"}], "unpaired_electrons_tried_in_either_method": [1], "starts": {"HSE06": 1, "r²SCAN": 21}, "largest_force_ev_per_angstrom": 0.04, "relaxed_positions_of_atoms_that_moved_over_0.15_angstrom": {"O1": [2.11, 4.55, 8.94], "O5": [1.58, 1.24, 5.92], "O10": [4.09, 11.72, 1.99], "O14": [12.08, 0.41, 3.16], "O15": [9.19, 11.74, 6.6], "O18": [10.24, 1.91, 8.15], "O22": [5.5, 8.1, -0.52], "O34": [3.17, 11.24, 8.4], "O35": [6.21, 9.09, 4.77], "O39": [2.28, 9.6, 6.19], "O40": [6.26, 10.7, 0.55], "O42": [5.32, 10.53, 7.27], "O43": [4.02, 7.88, 4.74], "O50": [4.32, 1.05, 6.46], "O53": [3.29, 2.03, 8.75], "O61": [7.18, 11.5, 4.63], "O62": [8.6, 2.1, 4.69], "O64": [9.45, 0.7, 2.17], "O66": [2.57, 7.41, 7.73], "Te71": [10.31, 0.84, 3.83], "Te73": [1.11, 8.59, 7.39], "Te76": [2.85, 1.45, 1.34], "Te78": [7.83, 11.53, 1.56], "Te79": [4.18, 9.67, 5.81], "Te84": [2.84, 2.59, 5.82], "Te88": [7.03, 1.56, 5.46], "Te93": [4.57, 0.49, 8.24], "Te99": [9.4, 12.03, 8.4], "Na103": [4.58, 0.1, 4.22]}}]}